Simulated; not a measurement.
{"formula": "Rb2Y2NpS6", "space_group": "C2/m", "property": "Bader charges", "method": {"name": "r²SCAN+rVV10, with Bader's analysis of the density", "program": "our DFT code", "known_error": "In our tests on over 100 crystals, our DFT code's and VASP's mean charges of an element differed by 0.01 e in the median, and by about 0.3 e at most, in perchlorates, where our DFT code's match a calculation with all the electrons."}, "notes": ["A Bader charge is not an oxidation state: in a salt it's usually smaller, and in an alloy it also counts how the atoms share the space.", "Our own script averages the atoms' charges, and gives any maximum of the density on a bond between two like atoms of a non-metal or metalloid to those atoms.", "The values leave out spin–orbit coupling.", "The remaining notes are on the crystal's structure and ground state.", "A partly filled 5f shell has several states in r²SCAN, and a calculation can end in one that is up to 0.1 eV per atom above the lowest, with another gap and another ranking of the magnetic orders.", "The ground state's moments on neptunium are the spins alone, without the orbital moments that spin–orbit coupling brings. The real moments on neptunium, and their order, may be quite different, or they may vanish.", "r²SCAN puts the filled 5f levels of neptunium too high and the empty ones too low, so the real gap may be much wider than r²SCAN's.", "With spin–orbit coupling a gap in r²SCAN+rVV10 is usually too narrow, so it needn't be nearer the real one than the gap without.", "r²SCAN+rVV10 can choose the wrong magnetic order, or give one to a crystal that really has none."], "values": {"mean_charges_e": {"Rb": 0.83, "Y": 2.03, "Np": 2.05, "S": -1.29}, "mean_basin_volumes_Å3": {"Rb": 28.5, "Y": 14.5, "Np": 19.1, "S": 33.8}}, "structure": {"cell": {"a": 6.939, "b": 12.005, "c": 8.094, "beta": 106.87}, "sites": [["Rb", "4g", 0, 0.1689, 0], ["Y", "4h", 0, 0.3338, 0.5], ["Np", "2c", 0, 0, 0.5], ["S", "4i", 0.2634, 0, 0.3111], ["S", "8j", 0.2276, 0.1648, 0.6889]], "relaxed_in": "r²SCAN+rVV10", "starting_structure": "a calculated one from the Alexandria database"}, "ground_state": {"method": "r²SCAN+rVV10", "program": "our DFT code", "energy_above_hull_meV_per_atom": 3, "magnetic_order": "antiferromagnetic"}, "notes_on_the_results": {"notes": ["The basins leave out 5% of the cell, where the density is under 0.001 electrons per bohr³."]}, "run_times": {"this_property": ["Our DFT code, r²SCAN+rVV10 single point with Bader charges (22 atoms, 60 k-points, spin-polarised): 79 s on 16 vCPUs (AMD EPYC)."]}}